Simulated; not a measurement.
{"formula": "Y3Al5O12", "space_group": "Ia-3d", "property": "sound speeds, the Debye temperature, and rough estimates of the thermal conductivity", "method": {"name": "Christoffel's equation for sound, starting from the crystal as relaxed in optB86b-vdW", "program": "VASP 6.6.1", "run_in": "optB86b-vdW", "by_quantity": ["Debye temperature, longitudinal speed of sound, transverse speed of sound: optB86b-vdW, from the elastic constants"], "in_general": "The elastic constants, from strained cells in the ground state's own method, give the speeds and the Debye temperature. Cahill's model gives the conductivity of a glass, and Slack's formula a rough one for the crystal, with no scattering calculated and the anharmonicity guessed from Poisson's ratio. In our test on 51 measured crystals, with r²SCAN's elastic constants, Slack's was typically off by a factor of 2.6, either way. The ground state's own program gives the stresses. Our own scripts fit the elastic constants to them, and apply the published formulas."}, "structure": {"cell": {"a": 12.045}, "sites": [["Y", "24c", 0.125, 0, 0.25], ["Al", "16a", 0, 0, 0], ["Al", "24d", 0.375, 0, 0.25], ["O", "96h", 0.0304, 0.0513, 0.649]], "relaxed_in": "optB86b-vdW", "starting_structure": "a measured one from the Crystallography Open Database"}, "values": {"longitudinal_sound_speed_of_a_polycrystal_in_km/s": 8.41, "shear_sound_speed_of_a_polycrystal_in_km/s": 4.85, "Debye_mean_of_the_sound_speeds_in_km/s": 5.38, "highest_sound_speed_in_any_direction_in_km/s": 8.43, "lowest_sound_speed_in_any_direction_in_km/s": 4.79, "acoustic_impedance_of_a_polycrystal_in_MRayl": 37.9, "Debye_temperature_from_the_elastic_constants_in_K": 722, "least_lattice_thermal_conductivity_at_300_K_by_Cahill's_model_in_W/(m_K)": 1.49, "lattice_thermal_conductivity_at_300_K_by_Slack's_formula_in_W/(m_K)": 6.3}, "notes_on_the_results": {"notes": ["Sound, from the elastic constants by VASP's optB86b-vdW: in a polycrystal 8.41 km/s lengthwise and 4.85 in shear, from a bulk modulus of 178 GPa, a shear modulus of 106 GPa and a density of 4.51 g/cm³. Its acoustic impedance is 37.9 MRayl.", "The three waves' speeds in km/s are 8.37, 4.88 and 4.88 along a. Over all directions they range from 4.79 to 8.43.", "Debye temperature: 722 K, from a mean speed of 5.38 km/s, which is over the single crystal's directions and weights the slowest waves most.", "Cahill's model gives 1.49 W/(m K) at 300 K for the conductivity that its lattice would have as a glass, which is roughly the least that it could have.", "Slack's formula gives 6.3 W/(m K) at 300 K, for 80 atoms in the primitive cell and a Grüneisen parameter of 1.51, which is only guessed from Poisson's ratio, 0.25. No scattering of phonons was calculated."]}, "run_times": {"this_calculation": ["The learned potential PET-OMat, finite-difference Hessian to precondition DFT's relaxation, 2 runs (80 atoms): 35 to 37 s each on 4 vCPUs (AMD EPYC).", "VASP, optB86b-vdW relaxation in a fixed cell for the elastic constants, 2 runs (80 atoms, 3×3×3 k-mesh): 1.7 h (12 steps) and 4.7 h (8 steps) on 32 vCPUs.", "Together these used 204 vCPU-hours."]}}